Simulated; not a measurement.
{"formula": "AgInP2Se6", "space_group": "P-31c", "property": "band gap's change with temperature", "method": {"name": "the non-adiabatic theory of Allen, Heine and Cardona, with r²SCAN's electrons and harmonic phonons from displaced atoms in a supercell", "program": "VASP 6.6.1, with our DFT code for the Born charges, the electronic permittivity and the expansion's effect on the gap; UPET 0.3.1 for the learned potentials; phonopy 4.13.0 to test the phonons; and our own scripts for the force constants, the longest polar waves, Fröhlich's estimate and the expansion", "known_error": "In our tests on tetrahedral group IV, III–V and II–VI semiconductors, 12 slopes near 300 K were typically 12% off measurement, mostly too gentle, and 15 zero-point shifts 40% off (most against the values in Miglio et al., arXiv:2011.12765), mostly too large in size, but other crystals may err far more: in LiH the method missed nearly all of the gap's measured fall from 0 to 300 K."}, "notes": ["Each shift, and each change of the cell, is from the static crystal, whose atoms are at rest. A band edge's shift is positive upward in energy. The edges' wave vectors are the ground state's, and a real or warm crystal may order its valleys otherwise. Excitons, spin–orbit coupling and the phonons' anharmonicity are left out.", "The thermal expansion is by the quasi-harmonic approximation to first order, in the learned potential PET-OMAD, on a structure that the potential relaxed and DFT didn't. Its strains are put on the cell that is given, and DFT gives their effect on the gap.", "That expansion may be far off, as the learned potential that gives it has no dispersion, which layers, chains and molecules need.", "The phonons were calculated in one supercell, of 60 atoms and with one wave vector for its electrons, and interpolated to a mesh of 12×12×6, with a correction for longer polar waves.", "A broadening of the levels by 20 meV leaves the polar phonons' part of the slope unsure by about 20%, and usually too steep.", "The vibrations are calculated without rVV10, in the cell that was relaxed with it.", "In our tests on layered HfS₂ and MoSe₂, the gap's fall from 0 to 300 K at a fixed lattice was a fifth and a half of the measured one (PMC9502516 and PMC8978178), and the expansion made both misses larger.", "The real gap of some compounds of Ag widens with warming. If this is such a crystal, even the slope's sign may be wrong. After our tests, and with our DFT code, this method gave PbTe +0.03 meV/K in all and −0.08 at a fixed lattice, against a measured +0.3 to +0.5 (quoted in arXiv:1809.02643).", "Fröhlich's binding, αħω, is what the field of the polar phonons alone would give a carrier at its band edge, and is only for comparison. Its mass is the square of the mean of √m over directions and over the edge's bands, a polar phonon's energy from the edge.", "A band edge's k is in the reciprocal vectors of the cell that is given.", "The remaining notes are on the crystal's structure and ground state.", "r²SCAN+rVV10 puts Cu's and Ag's filled d levels too high, so such a compound's gap is typically 0.6 to 1.1 eV too narrow, and can close."], "caution": "Some of these results are doubtful; see the notes after them.", "structure": {"cell": {"a": 6.492, "c": 13.416}, "sites": [["Ag", "2c", "1/3", "2/3", 0.25], ["In", "2a", 0, 0, 0.25], ["P", "4f", "1/3", "2/3", 0.6656], ["Se", "12i", 0.0159, 0.3373, 0.6183]], "relaxed_in": "r²SCAN+rVV10", "starting_structure": "a measured one from the Crystallography Open Database"}, "values": {"slope_at_300_K_meV_per_K": null, "zero_point_shift_meV": null, "shift_at_300_K_meV": null, "change_from_0_to_300_K_meV": null, "band_gap_at_300_K_in_r²SCAN+rVV10_eV": null, "by_vibrations_at_a_fixed_lattice": {"slope_at_300_K_meV_per_K": -0.4, "zero_point_shift_meV": -77, "shift_at_300_K_meV": -162}, "valence_edge_at_a_fixed_lattice": {"at": "a point near k = (0.65, −0.3, 0.14)", "slope_at_300_K_meV_per_K": 0.18, "zero_point_shift_meV": 42, "shift_at_300_K_meV": 78}, "conduction_edge_at_a_fixed_lattice": {"at": "Γ", "slope_at_300_K_meV_per_K": -0.22, "zero_point_shift_meV": -35, "shift_at_300_K_meV": -84}, "frohlich_coupling": {"hole": 1.6, "electron": 0.61}, "frohlich_binding_meV": {"hole": 29, "electron": 11}, "frohlich_mass_m_e": {"hole": 1.7, "electron": 0.22}, "mean_electronic_permittivity": 7.9, "mean_static_permittivity": 12.8, "mean_polar_phonon_meV": 18, "mean_phonon_meV": 21, "rms_displacement_along_one_axis_pm": {"P": {"0 K": 4.7, "300 K": 10.6}, "Se": {"0 K": 4.7, "300 K": 12.6}, "Ag": {"0 K": 6.0, "300 K": 20.6}, "In": {"0 K": 4.5, "300 K": 13.3}}}, "ground_state": {"method": "r²SCAN+rVV10", "program": "our DFT code", "energy_above_hull_meV_per_atom": 0, "band_gap_eV": 0.92, "magnetic_order": "none"}, "notes_on_the_results": {"notes": ["The expansion changes the volume by +0.24% at 0 K and +1.76% at 300 K, by which temperature it has changed a by +0.54% and c by +0.67%.", "That would move the gap by −8 meV at 0 K and −22 meV at 300 K, with a slope of −0.069 meV/K.", "With that expansion the gap's shifts at 0 and 300 K would be −85 and −184 meV, with a slope of −0.464 meV/K. Those totals are too unsure to be among the values, and the shifts at a fixed lattice aren't those of a real crystal.", "Halving that mesh moves the shifts at 0 and 300 K by 16 and 2 meV, and the slope by 0.06 meV/K.", "The valence edge's shift was taken 0.07 Å⁻¹ from it, at the nearest point that the sums' meshes hold, which makes it less sure.", "Ag moves so far that anharmonicity, which is left out, probably matters at 300 K.", "In VASP's runs for the vibrations, the gap between the wave vectors of the ground state's edges is 0.94 eV before any shift.", "The modes that slide and bend the layers are therefore rough, and so is the slope, which they feed."]}, "run_times": {"this_property": ["Our DFT code, r²SCAN single point (20 atoms, 75 k-points): 17 s on 4 vCPUs (AMD EPYC).", "Our DFT code, r²SCAN DFPT permittivity and Born charges with their ground state (20 atoms, 75 k-points, further k-points of its own for the field's response): 7.2 min on 4 vCPUs (Intel Xeon 6975P-C).", "The learned potential PET-OMAD, relaxation, and quasi-harmonic phonons in supercells (20-atom unit cell): 2.9 min on 4 vCPUs (AMD EPYC).", "Our DFT code, r²SCAN+rVV10 single point, 4 runs (20 atoms, 108 k-points): 7 to 11 s each on 16 vCPUs (AMD EPYC), summing to 37 s.", "Our DFT code, r²SCAN+rVV10 single point with band energies, 4 runs (20 atoms, 75 k-points, bands at 20 k-points): 9 to 12 s each on 16 vCPUs (AMD EPYC), summing to 42 s.", "Our DFT code, r²SCAN+rVV10 single point with band energies, 3 runs (20 atoms, 75 k-points): from 10 s (bands at 1 k-point) to 12 s (bands at 19 k-points) on 16 vCPUs (AMD EPYC), summing to 32 s."]}}